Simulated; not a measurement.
{"series": "Ions by the loss of X from P(NHMe)X2, in the gas", "what_changes": "the ligand X", "about": "These values are gathered from the members' own records, and the series may have further members that aren't given here. A pair of members is compared in the methods that have both. The methods disagree on it if two put it in opposite orders, each by more than any stated margin, and it's otherwise too close to tell if one is within that margin. Signs are counted likewise. A percentage is null where the mean size is within the margin. Agreement between methods doesn't show that they're right.", "quantities": [{"quantity": "the threshold at 0 K of dissociative attachment, with the electron on what is lost, in eV", "methods_and_checks": ["A threshold is the least energy that an electron has to bring for the parts at rest, with no barrier or resonance calculated, and a negative one means that the step gives out energy. Single points in PySCF, in a triple-zeta basis with diffuse functions (quadruple zeta for CCSD(T)), on ωB97X-D3(BJ) structures, with a shared spin–orbit shift and, unless the value is vertical, zero-point energy. A member may never have been made. Each ion has the lowest form that any start reached. Other isomers weren't searched for, and may lie lower. Thresholds of attachment aren't checked against measurements."], "members": [{"member": "e⁻ + PH2(NHMe) → PH(NHMe) + H⁻ (X = H)", "ωB97M-V": 2.44, "PBE0-D3(BJ)": 2.47, "r²SCAN-D4": 2.36, "B2GP-PLYP-D3(BJ)": 2.59, "CCSD(T)": 2.48}, {"member": "e⁻ + PMe2(NHMe) → PMe(NHMe) + CH3⁻ (X = Me)", "ωB97M-V": 2.91, "PBE0-D3(BJ)": 2.91, "r²SCAN-D4": 2.77, "B2GP-PLYP-D3(BJ)": 2.88, "CCSD(T)": 2.88}, {"member": "e⁻ + PCl2(NHMe) → PCl(NHMe) + Cl⁻ (X = Cl)", "ωB97M-V": -0.01, "PBE0-D3(BJ)": -0.03, "r²SCAN-D4": -0.11, "B2GP-PLYP-D3(BJ)": -0.07, "CCSD(T)": -0.03}], "agreement": {"margin": 0.05, "all methods": {"on_each_member's_sign": {"agree": 2, "disagree": 0, "too_close_to_tell": 1}, "on_each_pair's_order": {"agree": 3, "disagree": 0}}, "PBE0-D3(BJ) against ωB97M-V": {"on_each_member's_sign": {"agree": 2, "disagree": 0, "too_close_to_tell": 1}, "on_each_pair's_order": {"agree": 3, "disagree": 0}, "mean_difference": 0.00333, "mean_absolute_difference_as_percent_of_the_mean_size": 0.9, "mean_absolute_difference_in_changes_between_members_as_percent_of_their_mean_size": 1.7}, "r²SCAN-D4 against ωB97M-V": {"on_each_member's_sign": {"agree": 2, "disagree": 0, "too_close_to_tell": 1}, "on_each_pair's_order": {"agree": 3, "disagree": 0}, "mean_difference": -0.107, "mean_absolute_difference_as_percent_of_the_mean_size": 6.0, "mean_absolute_difference_in_changes_between_members_as_percent_of_their_mean_size": 2.1}, "B2GP-PLYP-D3(BJ) against ωB97M-V": {"on_each_member's_sign": {"agree": 2, "disagree": 0, "too_close_to_tell": 1}, "on_each_pair's_order": {"agree": 3, "disagree": 0}, "mean_difference": 0.02, "mean_absolute_difference_as_percent_of_the_mean_size": 4.5, "mean_absolute_difference_in_changes_between_members_as_percent_of_their_mean_size": 7.2}, "CCSD(T) against ωB97M-V": {"on_each_member's_sign": {"agree": 2, "disagree": 0, "too_close_to_tell": 1}, "on_each_pair's_order": {"agree": 3, "disagree": 0}, "mean_difference": -0.00333, "mean_absolute_difference_as_percent_of_the_mean_size": 1.7, "mean_absolute_difference_in_changes_between_members_as_percent_of_their_mean_size": 2.4}}}, {"quantity": "the threshold at 0 K of dissociative ionisation, in eV", "methods_and_checks": ["A threshold is the least energy that an electron has to bring for the parts at rest, with no barrier or resonance calculated, and a negative one means that the step gives out energy. Single points in PySCF, in a triple-zeta basis with diffuse functions (quadruple zeta for CCSD(T)), on ωB97X-D3(BJ) structures, with a shared spin–orbit shift and, unless the value is vertical, zero-point energy. A member may never have been made. Each ion has the lowest form that any start reached. Other isomers weren't searched for, and may lie lower. The check that follows covers only the members that are marked as within it. On 16 measured thresholds of dissociative ionisation (of halomethanes, three hydrides and three carbonyls), ωB97M-V is off by a mean of 0.25 eV (2.1%), which passes the limit of 3% that was set beforehand, as do its trends."], "members": [{"member": "e⁻ + PH2(NHMe) → PH(NHMe)⁺ + H + 2 e⁻ (X = H)", "ωB97M-V": 10.1, "PBE0-D3(BJ)": 10.14, "r²SCAN-D4": 10.15, "B2GP-PLYP-D3(BJ)": 10.03, "CCSD(T)": 10.11}, {"member": "e⁻ + PMe2(NHMe) → PMe(NHMe)⁺ + CH3 + 2 e⁻ (X = Me)", "ωB97M-V": 9.31, "PBE0-D3(BJ)": 9.35, "r²SCAN-D4": 9.16, "B2GP-PLYP-D3(BJ)": 9.22, "CCSD(T)": 9.33}, {"member": "e⁻ + PCl2(NHMe) → PCl(NHMe)⁺ + Cl + 2 e⁻ (X = Cl)", "ωB97M-V": 10.37, "PBE0-D3(BJ)": 10.44, "r²SCAN-D4": 10.41, "B2GP-PLYP-D3(BJ)": 10.27, "CCSD(T)": 10.32}], "agreement": {"margin": 0.05, "all methods": {"on_each_member's_sign": {"agree": 3, "disagree": 0}, "on_each_pair's_order": {"agree": 3, "disagree": 0}}, "PBE0-D3(BJ) against ωB97M-V": {"on_each_member's_sign": {"agree": 3, "disagree": 0}, "on_each_pair's_order": {"agree": 3, "disagree": 0}, "mean_difference": 0.05, "mean_absolute_difference_as_percent_of_the_mean_size": 0.5, "mean_absolute_difference_in_changes_between_members_as_percent_of_their_mean_size": 2.8}, "r²SCAN-D4 against ωB97M-V": {"on_each_member's_sign": {"agree": 3, "disagree": 0}, "on_each_pair's_order": {"agree": 3, "disagree": 0}, "mean_difference": -0.02, "mean_absolute_difference_as_percent_of_the_mean_size": 0.8, "mean_absolute_difference_in_changes_between_members_as_percent_of_their_mean_size": 18.9}, "B2GP-PLYP-D3(BJ) against ωB97M-V": {"on_each_member's_sign": {"agree": 3, "disagree": 0}, "on_each_pair's_order": {"agree": 3, "disagree": 0}, "mean_difference": -0.0867, "mean_absolute_difference_as_percent_of_the_mean_size": 0.9, "mean_absolute_difference_in_changes_between_members_as_percent_of_their_mean_size": 2.8}, "CCSD(T) against ωB97M-V": {"on_each_member's_sign": {"agree": 3, "disagree": 0}, "on_each_pair's_order": {"agree": 3, "disagree": 0}, "mean_difference": -0.00667, "mean_absolute_difference_as_percent_of_the_mean_size": 0.3, "mean_absolute_difference_in_changes_between_members_as_percent_of_their_mean_size": 6.6}}}, {"quantity": "the threshold at 0 K of dissociative attachment, with the electron on what remains, in eV", "methods_and_checks": ["A threshold is the least energy that an electron has to bring for the parts at rest, with no barrier or resonance calculated, and a negative one means that the step gives out energy. Single points in PySCF, in a triple-zeta basis with diffuse functions (quadruple zeta for CCSD(T)), on ωB97X-D3(BJ) structures, with a shared spin–orbit shift and, unless the value is vertical, zero-point energy. A member may never have been made. Each ion has the lowest form that any start reached. Other isomers weren't searched for, and may lie lower. Thresholds of attachment aren't checked against measurements."], "members": [{"member": "e⁻ + PH2(NHMe) → PH(NHMe)⁻ + H (X = H)", "ωB97M-V": 2.55, "PBE0-D3(BJ)": 2.5, "r²SCAN-D4": 2.5, "B2GP-PLYP-D3(BJ)": 2.54, "CCSD(T)": 2.51}, {"member": "e⁻ + PMe2(NHMe) → PMe(NHMe)⁻ + CH3 (X = Me)", "ωB97M-V": 2.57, "PBE0-D3(BJ)": 2.55, "r²SCAN-D4": 2.37, "B2GP-PLYP-D3(BJ)": 2.51, "CCSD(T)": 2.49}, {"member": "e⁻ + PCl2(NHMe) → PCl(NHMe)⁻ + Cl (X = Cl)", "ωB97M-V": 2.33, "PBE0-D3(BJ)": 2.37, "r²SCAN-D4": 2.38, "B2GP-PLYP-D3(BJ)": 2.28, "CCSD(T)": 2.22}], "agreement": {"margin": 0.05, "all methods": {"on_each_member's_sign": {"agree": 3, "disagree": 0}, "on_each_pair's_order": {"agree": 1, "disagree": 0, "too_close_to_tell": 2}}, "PBE0-D3(BJ) against ωB97M-V": {"on_each_member's_sign": {"agree": 3, "disagree": 0}, "on_each_pair's_order": {"agree": 2, "disagree": 0, "too_close_to_tell": 1}, "mean_difference": -0.01, "mean_absolute_difference_as_percent_of_the_mean_size": 1.5, "mean_absolute_difference_in_changes_between_members_as_percent_of_their_mean_size": 37.5}, "r²SCAN-D4 against ωB97M-V": {"on_each_member's_sign": {"agree": 3, "disagree": 0}, "on_each_pair's_order": {"agree": 1, "disagree": 0, "too_close_to_tell": 2}, "mean_difference": -0.0667, "mean_absolute_difference_as_percent_of_the_mean_size": 4.0, "mean_absolute_difference_in_changes_between_members_as_percent_of_their_mean_size": 104.2}, "B2GP-PLYP-D3(BJ) against ωB97M-V": {"on_each_member's_sign": {"agree": 3, "disagree": 0}, "on_each_pair's_order": {"agree": 2, "disagree": 0, "too_close_to_tell": 1}, "mean_difference": -0.04, "mean_absolute_difference_as_percent_of_the_mean_size": 1.6, "mean_absolute_difference_in_changes_between_members_as_percent_of_their_mean_size": 20.8}, "CCSD(T) against ωB97M-V": {"on_each_member's_sign": {"agree": 3, "disagree": 0}, "on_each_pair's_order": {"agree": 2, "disagree": 0, "too_close_to_tell": 1}, "mean_difference": -0.0767, "mean_absolute_difference_as_percent_of_the_mean_size": 3.1, "mean_absolute_difference_in_changes_between_members_as_percent_of_their_mean_size": 29.2}}}]}